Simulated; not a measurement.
{"formula": "La3Pd4Ga2", "space_group": "C2/m", "property": "optical response and colour of a metal", "method": {"name": "r²SCAN", "program": "dft", "known_error": "In our tests on 21 metals, its reflectance near 633 nm missed the measured one by 4 percentage points in the median, but by 19 to 28 in copper, TiN and AuAl₂, and in an earlier test by 38 in VN."}, "notes": ["The spectrum is that of independent particles, without local fields or spin–orbit coupling. The free electrons' damping isn't calculated, but taken as 0.1 eV. The transitions between bands are smeared by 0.1 eV, and their lifetimes, which would smooth peaks and dips, are left out.", "A reflectance is a flat surface's at normal incidence, and the colour is that of its mirror reflection in daylight. They and ε are means over polarisations. The film is free-standing and has that mean ε, and the sunlight is AM1.5G. The sphere is far smaller than the wavelength, and a value for a range is a mean over photon energy.", "r²SCAN misplaces the f levels of La, so the transitions from or to them are unreliable.", "The lowest plasmon is taken as the first energy at which ε₁ rises through zero with an ε₂ under 2, or under 5 if that zero is sharp. The strongest peak of energy loss can lie far higher. Over 8 eV ε₁ often grazes zero, so the plasmon can be many eV wide, and another zero could have counted. Its energy hasn't been tested against measurement."], "structure": {"cell": {"a": 10.37, "b": 4.443, "c": 8.781, "beta": 98.74}, "sites": [["La", "2a", 0, 0, 0], ["La", "4i", 0.3798, 0, 0.6184], ["Pd", "4i", 0.0885, 0, 0.6396], ["Pd", "4i", 0.278, 0, 0.9133], ["Ga", "4i", 0.3127, 0, 0.2166]], "relaxed_in": "r²SCAN", "starting_structure": "a calculated one from the Alexandria database"}, "values": {"unscreened_plasma_energy_of_free_electrons_eV": 3.17, "least_unscreened_plasma_energy_over_polarisations_eV": 2.44, "polarisation_of_plasmon_and_onset": "in the direction in which the crystal conducts best", "lowest_plasmon_eV": 11.5, "interband_onset_eV": null, "reflectance_percent": {"450 nm": 42, "550 nm": 49, "633 nm": 57, "650 nm": 59}, "permittivity_at_633_nm": {"ε1": -5.5, "ε2": 13}, "interband_ε2": {"0.5 eV": 97, "0.75 eV": 51, "1 eV": 35, "1.25 eV": 27, "1.5 eV": 21, "2 eV": 12, "3 eV": 10, "5 eV": 7.9}, "plasmonic_quality_−ε1/ε2_at_633_nm": 0.43, "colour_CIELAB": {"L*": 76, "a*": 4, "b*": 8, "C*": 9}, "sunlight_absorbed_by_an_opaque_piece_percent": 41, "daylight_through_a_10_nm_film_percent": 37, "width_of_hyperbolic_range_eV": 0.0, "absorption_of_a_small_sphere_in_water_um2_per_um3": {"400 to 700 nm": 21, "700 to 1350 nm": 5.6}, "mean_interband_ε2_from_800_to_2500_nm": 41}, "ground_state": {"method": "r²SCAN", "program": "dft", "energy_above_hull_meV_per_atom": 41, "magnetic_order": "none"}, "notes_on_the_results": {"notes": ["The free electrons' plasma energy is 3.17 eV (4.0 along b, 2.9 at 27° from c and 2.4 at 19° from a). The plasmon is given for light polarised in the direction in which the crystal conducts best. That polarisation's ε₁ first rises through zero at 2.71 eV, but with an ε₂ of 9.7 that is too damped to count as a plasmon. The lowest zero that is sharp, or has little loss, is the plasmon at 11.50 eV.", "For light polarised in the direction in which the crystal conducts best, the ε₂ of the transitions between bands is already over 1 at 0.3 eV, the lowest energy that is looked at, so no onset is given. A clear window, in which it stays under 1 just above the plasmon, is looked for only where the plasmon lies under 5 eV.", "At 633 nm, by axis, ε is −7.4 + 11i along b, −6.7 + 15i at 27° from c and −2.5 + 12i at 18° from a. Depending on the polarisation, the reflectance runs from 50 to 61%, a contrast of 11 points.", "The absorption of a small sphere of it in water has no strong, clear peak between 0.5 and 5 eV, but rises to 64 μm² per μm³ by 5 eV. The sphere's plasmon needs ε₁ near −3.5 and a small ε₂.", "From 2.21 eV to 4.09 eV, ε₁ is negative for one polarisation and positive for another, and that is the widest of several such stretches. But to count as hyperbolic it has to be larger in size than ε₂ in both, and no such range is 0.05 eV wide. Within that stretch it comes nearest at 2.50 eV, where ε is −3.5 + 11i at 33° from c and 2.8 + 8.8i at 24° from a.", "The remaining notes are on the crystal's structure and ground state.", "Another structure of this formula, one from Alexandria in space group C2/m too but with its atoms arranged differently, lies 21 meV per atom below the crystal."]}, "run_times": {"this_property": ["r²SCAN single point with independent-particle optics (9 atoms, 300 k-points, 180 bands, k·p interpolation between the k-points): 4.0 min on 4 vCPUs (Intel Xeon)."]}}